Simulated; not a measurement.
{"formula": "ZrTi2W", "space_group": "P4/mmm", "property": "orbital make-up of the electronic states", "method": {"name": "r²SCAN, with Löwdin's projections of the states", "program": "our DFT code", "known_error": "In our tests on 61 crystals, our DFT code and VASP agreed within 0.05 eV on a centre and 1 point on a share nine times in ten, but another choice of orbitals often changes a share by 10 to 60% of itself, and typically moves a centre by 0.1 eV, or by 0.3 for an early metal's d and 0.7 for a metal's p."}, "notes": ["Our DFT code projects the states on free atoms' orbitals, made orthogonal by Löwdin's method, and our own script averages over energy, so counts and shares are approximate.", "A shell's centre is the mean energy of the middle 80% of its filled states, over all its element's atoms, and its marks are the means around their 10% and 90% points. Its count includes its share of the bonds, so a formally empty shell has one too.", "Energies are from the Fermi level, and states are counted down to −17 eV. A shell may have gaps between its marks, so its centre is a mean and needn't be a level. Weight in a distant band can pull a mark far out, and the centre too.", "Densities of states are of both spins, and are converged to about 5%, except beside narrow peaks and in dips. Those at the Fermi level are averaged over about 0.1 eV, so beside a steep edge they take in its tail.", "The rest of the states lies in shells that aren't named, such as most elements' outer s, or in no orbital, as between the atoms. Most metals' empty p shells aren't projected on, so their neighbours' counts and shares take in part of that weight.", "These states are calculated without spin–orbit coupling, which would split W 5d."], "structure": {"cell": {"a": 3.245, "c": 6.876}, "sites": [["Zr", "1a", 0, 0, 0], ["Ti", "2h", 0.5, 0.5, 0.2897], ["W", "1b", 0, 0, 0.5]], "relaxed_in": "r²SCAN", "starting_structure": "a calculated one from the Alexandria database"}, "values": {"filled_shells": {"Zr 4d": {"electrons_per_atom": 3.2, "centre_eV": -1.32, "lower_mark_eV": -2.9, "upper_mark_eV": -0.2}, "Ti 3d": {"electrons_per_atom": 2.9, "centre_eV": -1.4, "lower_mark_eV": -3.1, "upper_mark_eV": -0.2}, "W 5d": {"electrons_per_atom": 5.2, "centre_eV": -1.86, "lower_mark_eV": -3.3, "upper_mark_eV": -0.5}}, "states_at_the_fermi_level_per_eV_per_atom": 1.58, "mean_states_per_eV_per_atom_in_ranges_from_the_fermi_level": {"−1.5 to 0 eV": 1.41, "−0.3 to 0 eV": 1.43, "0 to 0.3 eV": 1.38, "0 to 1.5 eV": 0.98}, "shares_at_the_fermi_level_percent": {"Ti 3d": 42, "Zr 4d": 28, "W 5d": 17, "the rest": 13}, "states_at_the_fermi_level_per_eV_per_atom_of_its_element": {"Zr 4d": 1.79, "Ti 3d": 1.32, "W 5d": 1.05}}, "ground_state": {"method": "r²SCAN", "program": "our DFT code", "energy_above_hull_meV_per_atom": 128, "magnetic_order": "none"}, "notes_on_the_results": {"notes": ["Within 1.5 eV of the Fermi level the density of states, per eV and atom and averaged over about 0.1 eV, is highest (1.73) at −1.35 eV. It stays above half of that from −1.73 to +0.83 eV, which reaches beyond those 1.5 eV. Within 1.5 eV of the Fermi level it is lowest (0.62) at the upper end of that range."]}, "run_times": {"this_property": ["Our DFT code, r²SCAN single point with density of states (4 atoms, 605 k-points, 4,000-point k-mesh for the density of states): 16 s on 4 vCPUs (AMD EPYC)."]}}